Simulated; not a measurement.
{"formula": "CuZn2Ga8", "space_group": "C2/m", "property": "Bader charges", "method": {"name": "r²SCAN, with Bader's analysis of the density", "program": "our DFT code", "known_error": "In our tests on over 100 crystals, our DFT code's and VASP's mean charges of an element differed by 0.01 e in the median, and by about 0.3 e at most, in perchlorates, where our DFT code's match a calculation with all the electrons."}, "notes": ["Sites are numbered by element in the order of the structure's list, and are given only where an element's atoms differ by 0.05 e or more.", "A Bader charge is not an oxidation state: in a salt it's usually smaller, and in an alloy it also counts how the atoms share the space.", "Our own script averages the atoms' charges, and gives any maximum of the density on a bond between two like atoms of a non-metal or metalloid to those atoms.", "Electrons between the atoms, as in an electride, count as an atom's unless the density has a maximum there."], "structure": {"cell": {"a": 10.54, "b": 8.078, "c": 4.633, "beta": 101.72}, "sites": [["Cu", "2a", 0, 0, 0], ["Zn", "4i", 0.1223, 0, 0.5447], ["Ga", "4i", 0.2419, 0, 0.1146], ["Ga", "4i", 0.3731, 0, 0.6797], ["Ga", "8j", 0.0686, 0.2802, 0.7899]], "relaxed_in": "r²SCAN", "starting_structure": "a calculated one from the Alexandria database"}, "values": {"mean_charges_e": {"Cu": -0.24, "Zn": 0.09, "Ga": 0.01}, "charges_of_unlike_sites_e": {"Ga1": 0.0, "Ga2": 0.08, "Ga3": -0.02}, "mean_basin_volumes_Å3": {"Cu": 13.9, "Zn": 15.6, "Ga": 18.5}}, "ground_state": {"method": "r²SCAN", "program": "our DFT code", "energy_above_hull_meV_per_atom": 94, "magnetic_order": "none"}, "run_times": {"this_property": ["Our DFT code, r²SCAN single point with Bader charges (11 atoms, 432 k-points): 26 s on 16 vCPUs (Intel Xeon)."]}}